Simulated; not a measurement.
{"series": "Responses to fields and strains: GaN with 4 Ca on cation sites and 4 Si on cation sites, in a cell of 48 formula units, as a film", "what_changes": "the strain", "about": "These values are gathered from the members' own records, and the series may have further members that aren't given here. A pair of members is compared in the methods that have both. The methods disagree on it if two put it in opposite orders, each by more than any stated margin, and it's otherwise too close to tell if one is within that margin. Signs are counted likewise. A percentage is null where the mean size is within the margin. Agreement between methods doesn't show that they're right.", "quantities": [{"quantity": "the wurtzite phase's static permittivity along c", "methods_and_checks": ["DFT, for one domain at 0 K, from structures that the learned potential PET-MAD proposed. Each functional has its own relaxations. Against measurements, the static permittivity of stress-free cells in r²SCAN+rVV10 had errors of +0 to +1% (2 values) in GaN."], "members": [{"member": "-2%", "r²SCAN+rVV10": 10.88, "r²SCAN": 10.98, "PBEsol": 11.55, "LDA": 11.1}, {"member": "0%", "r²SCAN+rVV10": 11.01, "r²SCAN": 11.1, "PBEsol": 11.7, "LDA": 11.25}, {"member": "2%", "r²SCAN+rVV10": 11.22, "r²SCAN": 11.3, "PBEsol": 11.97, "LDA": 11.5}], "agreement": {"margin": 0.05, "all methods": {"on_each_member's_sign": {"agree": 3, "disagree": 0}, "on_each_pair's_order": {"agree": 3, "disagree": 0}}, "r²SCAN against r²SCAN+rVV10": {"on_each_member's_sign": {"agree": 3, "disagree": 0}, "on_each_pair's_order": {"agree": 3, "disagree": 0}, "mean_difference": 0.09, "mean_absolute_difference_as_percent_of_the_mean_size": 0.8, "mean_absolute_difference_in_changes_between_members_as_percent_of_their_mean_size": 5.9}, "PBEsol against r²SCAN+rVV10": {"on_each_member's_sign": {"agree": 3, "disagree": 0}, "on_each_pair's_order": {"agree": 3, "disagree": 0}, "mean_difference": 0.703, "mean_absolute_difference_as_percent_of_the_mean_size": 6.4, "mean_absolute_difference_in_changes_between_members_as_percent_of_their_mean_size": 23.5}, "LDA against r²SCAN+rVV10": {"on_each_member's_sign": {"agree": 3, "disagree": 0}, "on_each_pair's_order": {"agree": 3, "disagree": 0}, "mean_difference": 0.247, "mean_absolute_difference_as_percent_of_the_mean_size": 2.2, "mean_absolute_difference_in_changes_between_members_as_percent_of_their_mean_size": 17.6}}}, {"quantity": "the wurtzite phase's e33, in C/m²", "methods_and_checks": ["DFT, for one domain at 0 K, from structures that the learned potential PET-MAD proposed. Each functional has its own relaxations. This quantity wasn't checked against measurements in GaN."], "members": [{"member": "-2%", "r²SCAN+rVV10": 0.48, "r²SCAN": 0.41, "PBEsol": 0.45, "LDA": 0.53}, {"member": "0%", "r²SCAN+rVV10": 0.8, "r²SCAN": 0.73, "PBEsol": 0.77, "LDA": 0.84}, {"member": "2%", "r²SCAN+rVV10": 1.12, "r²SCAN": 1.06, "PBEsol": 1.11, "LDA": 1.17}], "agreement": {"margin": 0.015, "all methods": {"on_each_member's_sign": {"agree": 3, "disagree": 0}, "on_each_pair's_order": {"agree": 3, "disagree": 0}}, "r²SCAN against r²SCAN+rVV10": {"on_each_member's_sign": {"agree": 3, "disagree": 0}, "on_each_pair's_order": {"agree": 3, "disagree": 0}, "mean_difference": -0.0667, "mean_absolute_difference_as_percent_of_the_mean_size": 8.3, "mean_absolute_difference_in_changes_between_members_as_percent_of_their_mean_size": 1.6}, "PBEsol against r²SCAN+rVV10": {"on_each_member's_sign": {"agree": 3, "disagree": 0}, "on_each_pair's_order": {"agree": 3, "disagree": 0}, "mean_difference": -0.0233, "mean_absolute_difference_as_percent_of_the_mean_size": 2.9, "mean_absolute_difference_in_changes_between_members_as_percent_of_their_mean_size": 3.1}, "LDA against r²SCAN+rVV10": {"on_each_member's_sign": {"agree": 3, "disagree": 0}, "on_each_pair's_order": {"agree": 3, "disagree": 0}, "mean_difference": 0.0467, "mean_absolute_difference_as_percent_of_the_mean_size": 5.8, "mean_absolute_difference_in_changes_between_members_as_percent_of_their_mean_size": 1.6}}}, {"quantity": "the wurtzite phase's d33 with its plane clamped, in pm/V", "methods_and_checks": ["DFT, for one domain at 0 K, from structures that the learned potential PET-MAD proposed. Each functional has its own relaxations. This quantity wasn't checked against measurements in GaN."], "members": [{"member": "-2%", "r²SCAN+rVV10": 1.25, "r²SCAN": 1.09, "PBEsol": 1.26, "LDA": 1.36}, {"member": "0%", "r²SCAN+rVV10": 2.32, "r²SCAN": 2.16, "PBEsol": 2.39, "LDA": 2.44}, {"member": "2%", "r²SCAN+rVV10": 3.66, "r²SCAN": 3.48, "PBEsol": 3.83, "LDA": 3.81}], "agreement": {"margin": 0.05, "all methods": {"on_each_member's_sign": {"agree": 3, "disagree": 0}, "on_each_pair's_order": {"agree": 3, "disagree": 0}}, "r²SCAN against r²SCAN+rVV10": {"on_each_member's_sign": {"agree": 3, "disagree": 0}, "on_each_pair's_order": {"agree": 3, "disagree": 0}, "mean_difference": -0.167, "mean_absolute_difference_as_percent_of_the_mean_size": 6.9, "mean_absolute_difference_in_changes_between_members_as_percent_of_their_mean_size": 0.8}, "PBEsol against r²SCAN+rVV10": {"on_each_member's_sign": {"agree": 3, "disagree": 0}, "on_each_pair's_order": {"agree": 3, "disagree": 0}, "mean_difference": 0.0833, "mean_absolute_difference_as_percent_of_the_mean_size": 3.5, "mean_absolute_difference_in_changes_between_members_as_percent_of_their_mean_size": 6.6}, "LDA against r²SCAN+rVV10": {"on_each_member's_sign": {"agree": 3, "disagree": 0}, "on_each_pair's_order": {"agree": 3, "disagree": 0}, "mean_difference": 0.127, "mean_absolute_difference_as_percent_of_the_mean_size": 5.3, "mean_absolute_difference_in_changes_between_members_as_percent_of_their_mean_size": 1.7}}}, {"quantity": "the wurtzite phase's thickness coupling kt², in %", "methods_and_checks": ["DFT, for one domain at 0 K, from structures that the learned potential PET-MAD proposed. Each functional has its own relaxations. This quantity wasn't checked against measurements in GaN."], "members": [{"member": "-2%", "r²SCAN+rVV10": 0.6, "r²SCAN": 0.5, "PBEsol": 0.6, "LDA": 0.7}, {"member": "0%", "r²SCAN+rVV10": 1.9, "r²SCAN": 1.6, "PBEsol": 1.8, "LDA": 2.0}, {"member": "2%", "r²SCAN+rVV10": 4.0, "r²SCAN": 3.5, "PBEsol": 3.8, "LDA": 4.2}], "agreement": {"margin": 0.15, "all methods": {"on_each_member's_sign": {"agree": 3, "disagree": 0}, "on_each_pair's_order": {"agree": 3, "disagree": 0}}, "r²SCAN against r²SCAN+rVV10": {"on_each_member's_sign": {"agree": 3, "disagree": 0}, "on_each_pair's_order": {"agree": 3, "disagree": 0}, "mean_difference": -0.3, "mean_absolute_difference_as_percent_of_the_mean_size": 13.8, "mean_absolute_difference_in_changes_between_members_as_percent_of_their_mean_size": 11.8}, "PBEsol against r²SCAN+rVV10": {"on_each_member's_sign": {"agree": 3, "disagree": 0}, "on_each_pair's_order": {"agree": 3, "disagree": 0}, "mean_difference": -0.1, "mean_absolute_difference_as_percent_of_the_mean_size": 4.6, "mean_absolute_difference_in_changes_between_members_as_percent_of_their_mean_size": 5.9}, "LDA against r²SCAN+rVV10": {"on_each_member's_sign": {"agree": 3, "disagree": 0}, "on_each_pair's_order": {"agree": 3, "disagree": 0}, "mean_difference": 0.133, "mean_absolute_difference_as_percent_of_the_mean_size": 6.2, "mean_absolute_difference_in_changes_between_members_as_percent_of_their_mean_size": 2.9}}}, {"quantity": "the wurtzite phase's C33, in GPa", "methods_and_checks": ["DFT, for one domain at 0 K, from structures that the learned potential PET-MAD proposed. Each functional has its own relaxations. Against measurements, the stiffness of stress-free cells in r²SCAN+rVV10 had errors of −2 to +5% (5 values) in GaN."], "members": [{"member": "-2%", "r²SCAN+rVV10": 383.0, "r²SCAN": 377.0, "PBEsol": 362.0, "LDA": 387.0}, {"member": "0%", "r²SCAN+rVV10": 343.0, "r²SCAN": 339.0, "PBEsol": 324.0, "LDA": 346.0}, {"member": "2%", "r²SCAN+rVV10": 307.0, "r²SCAN": 304.0, "PBEsol": 289.0, "LDA": 309.0}], "agreement": {"margin": 1.5, "all methods": {"on_each_member's_sign": {"agree": 3, "disagree": 0}, "on_each_pair's_order": {"agree": 3, "disagree": 0}}, "r²SCAN against r²SCAN+rVV10": {"on_each_member's_sign": {"agree": 3, "disagree": 0}, "on_each_pair's_order": {"agree": 3, "disagree": 0}, "mean_difference": -4.33, "mean_absolute_difference_as_percent_of_the_mean_size": 1.3, "mean_absolute_difference_in_changes_between_members_as_percent_of_their_mean_size": 3.9}, "PBEsol against r²SCAN+rVV10": {"on_each_member's_sign": {"agree": 3, "disagree": 0}, "on_each_pair's_order": {"agree": 3, "disagree": 0}, "mean_difference": -19.3, "mean_absolute_difference_as_percent_of_the_mean_size": 5.6, "mean_absolute_difference_in_changes_between_members_as_percent_of_their_mean_size": 3.9}, "LDA against r²SCAN+rVV10": {"on_each_member's_sign": {"agree": 3, "disagree": 0}, "on_each_pair's_order": {"agree": 3, "disagree": 0}, "mean_difference": 3.0, "mean_absolute_difference_as_percent_of_the_mean_size": 0.9, "mean_absolute_difference_in_changes_between_members_as_percent_of_their_mean_size": 2.6}}}]}